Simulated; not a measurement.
{"formula": "Zr5CuSn3", "space_group": "P6_3/mcm", "property": "surface energy and work function", "of": {"face": "(0 0 0 1)", "terminations": ["Zr (out of Zr2Cu), with Zr3Sn3 at 1.47 Å beneath it as cut", "ZrCu (out of Zr2Cu), with Zr3Sn3 at 1.47 Å beneath it as cut"]}, "method": {"name": "r²SCAN on a slab", "program": "dft", "known_error": "In our r²SCAN tests, work functions were 0.2 eV too low on average and up to 0.7 (37 faces of 16 crystals), and five elements' mean surface energies within 21% of measurement; compounds' are untested."}, "notes": ["The surface stress is rough: in our test on one face of a metal, it went from 0.8 to 1.9 N/m with the mesh and the thickness.", "The cut shares one plane's atoms unevenly between the two sides, and a face that ends in a whole plane can have very different values.", "The cut breaks 21.6 Zr–Zr (2.93 to 3.71 Å), 18.5 Zr–Sn (3.06 to 3.13 Å), 4.6 Sn–Sn (3.53 Å), 4.6 Zr–Cu (2.70 Å) and 1.5 Cu–Cu (2.93 Å) bonds per nm², for the two new faces together.", "The slab's two sides differ, so its energy and stress are their means, and any pair of numbers is in the order of the terminations.", "The slab is bare and stoichiometric. A learned potential (PET-OMat) chose its cut and starting positions, from which r²SCAN relaxed it, with its middle held. A reconstruction may have been missed, and no other thickness was tried.", "The values leave out spin–orbit coupling."], "structure": {"cell": {"a": 8.651, "c": 5.869}, "sites": [["Zr", "4d", "1/3", "2/3", 0], ["Zr", "6g", 0.2616, 0, 0.25], ["Cu", "2b", 0, 0, 0], ["Sn", "6g", 0.6136, 0, 0.25]], "relaxed_in": "r²SCAN", "starting_structure": "a calculated one from the Materials Project", "slab": {"atoms": 36, "thickness_A": 11.7, "surface_cell": {"a": 8.65, "b": 8.65, "gamma": 120.0}}}, "values": {"mean_surface_energy_J_per_m2": 1.6, "work_function_eV": [3.33, 3.51], "mean_tensile_surface_stress_averaged_over_directions_N_per_m": 1.3, "outer_atoms_move_out_from_slab_middle_A": [{"Zr": -0.21}, {"Zr": -0.21, "Cu": -0.26}]}, "ground_state": {"method": "r²SCAN", "program": "dft", "energy_above_hull_meV_per_atom": 0, "magnetic_order": "none"}, "notes_on_the_results": {"notes": ["Another cut of this face gives 1.62 J/m², as the mean of its two sides.", "Another cut of this face gives 1.59 J/m²."]}, "run_times": {"this_property": ["The learned potential PET-OMat, first guess at the structure, which DFT may not use (18 atoms): 10 s on 4 vCPUs (Intel Xeon).", "The learned potential PET-OMat, screening and relaxations of candidate slabs, 3 runs (at most 112 atoms): from 58 s (1 face) to 4.6 min (11 faces) on 16 vCPUs, summing to 7.4 min.", "r²SCAN relaxation in a fixed cell (36 atoms, 35 k-points, cell with vacuum, 6 steps): 2.9 min on 4 vCPUs (Intel Xeon 6975P-C).", "r²SCAN relaxation in a fixed cell, 5 runs (cell with vacuum): from 51 s (36 atoms, 25 k-points, 6 steps) to 9.3 min (108 atoms, 12 k-points, 8 steps) on 16 vCPUs (Intel Xeon), summing to 27 min.", "r²SCAN single point, 8 runs: from 16 s (18 atoms, 588 k-points) to 6.8 min (108 atoms, 24 k-points, cell with vacuum) on 16 vCPUs, summing to 20 min.", "r²SCAN single point (18 atoms, 630 k-points): 2.9 min on 4 vCPUs (Intel Xeon Platinum 8488C).", "r²SCAN single point (36 atoms, 336 k-points): 6 s on one H100 GPU.", "Together these used 15 vCPU-hours and 6 s of an H100.", "These runs were for 6 cuts of its faces together."]}}